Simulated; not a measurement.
{"film": "amorphous Ga₂O₃", "defect": "one H in an oxygen vacancy", "method": "Plane-wave PAW DFT in VASP 6.6.1, with the potentials In_d, Ga_d_GW, Zn, O and H, at 450 eV, in a periodic amorphous cell of about 72 metal atoms, made self-consistent at the one k-point (¼, ¼, ¼). Each run begins with a rough one in PBEsol, which in a charged cell gives a BRMIX warning, as it starts from neutral atoms. Every run is a single point at a structure that r²SCAN relaxed in our DFT code, in a cell that a learned potential had quenched. A defect's structure is a minimum from a search about one site. It needn't be the lowest there, nor its charge the stable one. The cell has one defect for about 100 O, and a uniform background cancels any charge. Its O are matched to the perfect film's by the least movement, which also names any vacant site, and a distance from the defect is from the nearest of that site and its H. r²SCAN and LAK are meta-GGAs, and HSE06 is a screened hybrid. A quadrupole coupling, as NMR sees it, is C_Q = eQV_zz/h, where V_zz is the largest principal value in size of the electric field gradient at the nucleus, with the atoms at rest and no spin. η is that tensor's asymmetry, from 0 to 1, and near 1 the sign of C_Q means little. Q is 2.85783 for ²H, −25.58 for ¹⁷O, 772 for ¹¹⁵In, 107 for ⁷¹Ga and 122 for ⁶⁷Zn, in mb (Pyykkö, Mol. Phys. 116, 1328, 2018), the last good to 8%. The cores are frozen, so their polarisation is left out. The atoms described are any H, any hydroxyl's O, the nearest metal to any H on metal and, where electrons are trapped, the nearby metal or pair of metals whose spheres gain most s electrons in r²SCAN. Beside an H, those must also match the metals that hold the electrons in our DFT code. If that leaves no O or no metal, the most changed one is added, which is that within 4 Å whose 1s level the defect moves most, up or down. In, Ga and Zn count as bonded to O within 2.65, 2.35 and 2.5 Å, and to H within 2.45, 2.2 and 2.25, and H to O within 1.3.", "film's_making": "The film is modelled by 8 cubic, periodic and stoichiometric cells of 180 atoms, with no surface and no hydrogen of their own. A learned potential cooled each from a melt, at 10 K/ps from 1,900 to 700 K, at no pressure. r²SCAN relaxed the cells to zero pressure, though a cube keeps a shear stress of about 1 GPa, and aged them: it put a vacancy (neutral, and +2) or a proton at each O, or a hydride beside each metal atom, relaxed, undid that and relaxed again, and kept any form that was over 0.04 eV lower with no O–O or metal–metal bond. A wider search can still find lower ones. A sputtered or ALD film isn't made so, and its structure may differ.", "known_errors": "Against PySCF's r²SCAN with all electrons in 11 small molecules, the gradients at In, Ga and Zn were on average 10 to 12% too small with the usual potentials, and 2 to 4% with semicore ones, which free the next s and p shells. With either they were about 4% too small at O, and 3% too large at H. In four cells of amorphous InGaZnO₄, semicore potentials raised In's by 10%, Ga's by 9% and Zn's by 4%. No value here is corrected for that. In five defects' cells with the usual potentials, a cutoff of 600 eV or four k-points moved an element's in r²SCAN by under 1% on average. No larger cell was tried, and no second code has repeated a film.", "lab_check": "Against seven measured couplings of Zn, Ga and O in crystalline oxides and hydroxides, r²SCAN's median miss was 20%, which misses our bar of 15%, LAK's 20% and HSE06's 18%. r²SCAN's were 20 to 26% too small at three Ga, 43% at the one Zn, and up to 17% too large at three O. With semicore potentials, which we tried afterwards, its median miss was 18%. We found none at In or H, or in a film.", "series": "Quadrupole couplings: single H atoms in oxygen vacancies in amorphous Ga₂O₃", "cell": {"name": "cell 8, site 83", "atoms_with_no_defect": "Ga72 O108", "side_Å": 12.96, "film's_density_g/cm³": 5.26}, "charge": "−1", "hydrogen_is": "H on metal", "metals_about_the_vacant_site_in_the_perfect_film": "Ga3", "atoms_within_4_Å_of_the_defect_or_described_below,_by_their_numbers_in_this_cell,_xyz_in_Å": "the vacant site: 0.95 1.62 0.83; H 179: 0.00 0.00 0.00; Ga 10: 1.56 2.46 1.74; Ga 55: 1.57 1.80 -0.59; Ga 59: -0.16 -0.09 1.56; O 159: 0.62 1.11 2.82; Ga 62: -0.25 -0.51 -2.24; O 142: 0.52 1.14 -2.03; O 146: -1.91 0.75 1.30; O 81: 1.42 -1.33 1.50; O 110: -2.03 -0.14 -1.62; O 148: 2.91 0.43 -0.51; O 100: 0.48 3.93 2.20; Ga 19: -2.41 1.27 -0.42; O 119: 0.63 -2.06 -1.73; O 162: 3.49 2.53 1.93; O 173: 1.35 3.44 -1.57; O 105: -0.82 -1.65 2.43; Ga 48: 0.32 -2.81 1.34; Ga 23: 3.04 -0.82 0.87; O 77: -1.07 -3.19 0.17; O 93: -1.78 2.76 -1.23; Ga 4: -1.20 4.47 1.55; Ga 67: -0.29 2.96 -2.37; O 161: 3.88 3.47 -0.92; Ga 71: -0.01 1.05 4.55; Ga 5: -0.26 -3.72 -1.45", "about_this_form": ["Its H is bonded as at charge +1, and metals nearby trap the two further electrons. Except in Ga-rich films with no In, such forms nearly always lie over their site's form at +1 in HSE06, even with the Fermi level at the conduction edge."], "nuclei": [{"nucleus": "²H of atom 179", "is": "an H on metal", "neighbours_(and_how_many_O_each_metal_has)": "Ga at 1.57 Å (4 O); nearest O at 2.38 and 2.43 Å", "C_Q_MHz": {"r²SCAN": 0.079, "LAK": 0.082, "HSE06": 0.08}, "η": {"r²SCAN": 0.05, "LAK": 0.05, "HSE06": 0.04}}, {"nucleus": "¹⁷O of atom 81", "is": "the most changed O within 4 Å", "neighbours_(and_how_many_O_each_metal_has)": "Ga at 1.81 Å (4 O), Ga at 1.85 Å (4 O), Ga at 2.01 Å (4 O)", "from_the_defect_Å": 2.46, "in_the_perfect_film": "Ga at 1.85 Å (4 O), Ga at 1.87 Å (5 O), Ga at 1.88 Å (4 O)", "moved_from_there_Å": 0.66, "in_the_perfect_film_in_r²SCAN": {"C_Q_MHz": 5.4, "η": 0.26}, "C_Q_MHz": {"r²SCAN": -5.01, "LAK": -4.74, "HSE06": -5.18}, "η": {"r²SCAN": 0.97, "LAK": 0.93, "HSE06": 0.98}}, {"nucleus": "⁷¹Ga of atom 59", "is": "the nearest metal to an H on metal", "neighbours": "O at 1.91, 1.91, 1.96 and 2.01 Å; H at 1.57 Å; nearest metal Ga at 2.77 Å", "from_the_defect_Å": 1.57, "in_the_perfect_film": "O at 1.86, 1.87, 1.89, 1.95 and 2.05 Å; nearest metal Ga at 2.89 Å", "moved_from_there_Å": 0.32, "in_the_perfect_film_in_r²SCAN": {"C_Q_MHz": 9.4, "η": 1.0}, "C_Q_MHz": {"r²SCAN": -21.3, "LAK": -21.4, "HSE06": -21.7}, "η": {"r²SCAN": 0.63, "LAK": 0.6, "HSE06": 0.6}}, {"nucleus": "⁷¹Ga of atom 10", "is": "a metal with a share of the trapped electrons", "neighbours": "O at 1.88, 1.95 and 1.97 Å; nearest metal Ga at 2.42 Å", "from_the_defect_Å": 1.38, "in_the_perfect_film": "O at 1.87, 1.91, 1.95, 1.96 and 2.04 Å; nearest metal Ga at 2.87 Å", "moved_from_there_Å": 0.65, "s_electrons_gained_in_r²SCAN": 0.14, "in_the_perfect_film_in_r²SCAN": {"C_Q_MHz": 8.1, "η": 0.96}, "C_Q_MHz": {"r²SCAN": -18.5, "LAK": -19.5, "HSE06": -19.1}, "η": {"r²SCAN": 0.78, "LAK": 0.77, "HSE06": 0.79}}, {"nucleus": "⁷¹Ga of atom 55", "is": "a metal with a share of the trapped electrons", "neighbours": "O at 1.90, 1.92 and 1.93 Å; nearest metal Ga at 2.42 Å", "from_the_defect_Å": 1.56, "in_the_perfect_film": "O at 1.82, 1.85, 1.85 and 1.87 Å; nearest metal Ga at 2.82 Å", "moved_from_there_Å": 0.28, "s_electrons_gained_in_r²SCAN": 0.11, "in_the_perfect_film_in_r²SCAN": {"C_Q_MHz": 20.1, "η": 0.93}, "C_Q_MHz": {"r²SCAN": 33.3, "LAK": 34.1, "HSE06": 34.2}, "η": {"r²SCAN": 0.7, "LAK": 0.74, "HSE06": 0.72}}], "other_atoms_within_4_Å": {"columns": "the atom (and its neighbours), its distance from the defect in Å, C_Q in MHz in the perfect film in r²SCAN, the same here in r²SCAN, LAK and HSE06, and η here in r²SCAN", "rows": ["O 159 (Ga3) 2.08 5.07 6.48 6.09 6.67 0.51", "Ga 62 (4 O) 2.31 -17.8 -17.4 -17.5 -18.0 0.74", "O 142 (Ga3) 2.38 4.92 4.74 4.50 4.88 0.80", "O 146 (Ga3) 2.43 6.38 5.10 4.66 5.33 0.59", "O 110 (Ga3) 2.60 6.50 6.52 6.08 6.75 0.34", "O 148 (Ga3) 2.66 5.14 5.31 4.92 5.52 0.17", "O 100 (Ga3) 2.73 5.86 5.86 5.43 6.08 0.37", "Ga 19 (4 O) 2.76 19.3 19.1 19.0 19.6 0.92", "O 119 (Ga3) 2.77 5.78 5.60 -5.33 5.74 0.99", "O 162 (Ga3) 2.92 6.12 6.24 5.92 6.40 0.65", "O 173 (Ga3) 3.04 5.13 4.75 4.43 4.95 0.49", "O 105 (Ga3) 3.05 5.37 5.63 5.28 5.83 0.57", "Ga 48 (4 O) 3.13 20.3 30.1 30.5 31.0 0.28", "Ga 23 (4 O) 3.21 -12.1 11.4 11.4 11.7 0.61", "O 77 (Ga3) 3.37 6.12 6.14 5.73 6.36 0.68", "O 93 (Ga3) 3.51 4.98 4.81 4.48 5.01 0.52", "Ga 4 (4 O) 3.65 18.4 16.9 16.9 17.7 0.92", "Ga 67 (5 O) 3.68 9.2 11.3 11.4 11.7 0.35", "O 161 (Ga3) 3.88 5.56 6.21 5.96 6.33 0.15", "Ga 71 (4 O) 3.88 25.5 24.9 24.9 25.7 0.95", "Ga 5 (5 O) 4.00 -18.1 -18.3 -18.4 -19.0 0.75"]}, "run_times": ["r²SCAN ground state, with core levels and field gradients, in VASP, 2 runs (180 atoms): 736 to 837 s each on 16 vCPUs (AMD EPYC).", "LAK ground state, with core levels and field gradients, in VASP (180 atoms): 532 s on 16 vCPUs (AMD EPYC).", "HSE06 ground state, with core levels and field gradients, in VASP (180 atoms): 3,614 s on 16 vCPUs (AMD EPYC)."]}